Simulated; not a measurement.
{"step": "RuF5* + B* → RuF4* + BF*", "covered_by": "B*, 24 in the cell, or 23.6 a nm²", "face": "Ru(0001)", "about": "Part of a network of reactions for the thermal atomic layer deposition of Ru on itself. The slab was cut from the crystal at rev-vdW-DF2's lattice (a = 2.711, c = 4.276 Å), and is 6.4 Å thick, with its lowest 50% of atoms held. In rev-vdW-DF2's tests of this slab with Cl, CO and an adatom, a finer k-mesh than the energies' moved an energy of adsorption by up to 0.01 eV (0.5%), a wider cell (where the site was the same) by 0.01 eV (0.6%), and more held layers by 0.07 eV (3.3%), where the percentages are of those energies' mean size.", "method": "Plane-wave PAW DFT in our DFT code. rev-vdW-DF2 made the structures and vibrations, from starts that learned potentials proposed, and r²SCAN+rVV10, optB88-vdW and RPBE are single points on those structures. optB88-vdW is close kin to rev-vdW-DF2, so their agreement shows little. RPBE has no dispersion, so it binds large fragments too weakly, to the slab and to each other. A star marks what is adsorbed. Energies are electronic, with no zero-point energy unless they say so. PET-MAD ran with D3 dispersion. The slab is Ru64, with its lowest 32 atoms held, in a cell of 1.02 nm² by 25 Å, with a dipole correction. Its k-mesh is 2×2 shifted for structures and 3×3 shifted for energies, which are extrapolated from a Gaussian smearing of 0.2 eV. Each energy had a search for lower electronic states. rev-vdW-DF2's also tested for a magnet, and the other methods have spin only where it found one. In a bond or a structure the slab's atoms are marked (s) and the layer's (l), and z is from the slab's highest atom under the layer alone. Atoms count as bonded within 1.22 times the sum of their covalent radii plus 0.1 Å, and hollows of different stacking aren't told apart. Wavenumbers are with the slab held still, so by the reduced mass the stretch of a bond to one of its atoms is too low, by up to about half where that atom is much the lighter. The layer is held still too, so the stretch of a heavy atom's bond to one of its light atoms can be several times too low. The layer serves as the surface. Its atoms stay near their places in the lowest arrangement found in which all touch the slab, and none of the slab's moves by over about 1.8 Å. Each energy is taken against that layer alone. Whatever the equation names is added to the whole layer. Whether such a layer would form, or last at a process's temperature, isn't tested here. Each reactant and product is at its lowest found, in a cell of its own with the whole layer.", "the_layer_alone_in_rev-vdW-DF2": {"copies_by_their_bonds": {"B to 3 Ru": 14, "B to 2 Ru": 7, "B to 1 Ru": 3}, "contacts_of_bonding_length_between_copies": {"B–B": 40}}, "search": "The learned potential PET-MAD began 36 scans and 80 guesses with the bonds half made, and refined the lowest. DFT tried 1 of its lowest paths, and a lower one may exist. Moves between sites are taken to be faster than the step.", "known_errors": ["Against 15 barriers of small molecules on Ru, Rh, Ir and NiAl, derived from measurements (three are those of functionals that match molecular beams, one of them RPBE), the mean absolute error was 0.41 eV (46% of the mean size) in rev-vdW-DF2, 0.50 (55%) in r²SCAN+rVV10, 0.35 (39%) in optB88-vdW and 0.16 (18%) in RPBE. On average rev-vdW-DF2 put the 7 from the gas 0.56 eV (77%) too low, the 5 splittings on the surface 0.29 eV (31%) too low and the 3 recombinations 0.28 eV (22%) too high. In rev-vdW-DF2, 29 differences between them of over 0.2 eV (0.87 on average) were 58% off, and 86% had the right sign. So rev-vdW-DF2 missed our pass mark (0.2 eV and 25%, with differences under 50% off and 85% right in sign). RPBE met it. Trends between faces are barely tested. No measured case had a halogen, a precursor or a large ligand, or was on Mo or a silicide.", "In all 26 whole reactions that were checked against tabulated enthalpies (of metal halides, carbonyls and RuO₄), all four methods put the way from the gaseous precursor to the film too far uphill, by a mean 1.6 to 1.9 eV a molecule (47% to 57% of the mean size). Their spread doesn't show this error, and how it's shared among the steps is unknown.", "That check is of clean faces. Among spectators only two values were checked, water's binding among O on Ru and CO's barrier to burning among O on Rh (with 0.44 of a layer, against the measured 0.5), and the mean absolute error was 0.18 eV (20% of the mean size) in rev-vdW-DF2, 0.33 (37%) in r²SCAN+rVV10, 0.18 (21%) in optB88-vdW and 0.27 (30%) in RPBE. These are too few for a pass.", "A lower arrangement may exist. A fragment that is no step's reactant has seldom had such a start.", "Of 161 random states and tops on covered faces, a search twice as long from another seed found one lower by over 0.1 eV for 29 (18%), by 1.12 eV at most, and only a higher one for 25. It found one for 1 of the 2 that had none.", "In 14 random cases with no spin in the narrower cells, VASP's r²SCAN+rVV10 gave the saddles' heights over their two ends within 0.008 eV of this program's on average (1.0% of their mean size), and 0.04 eV at worst."], "outcome": "On the lowest proposed path DFT couldn't converge this step's saddle, so the barrier is only an estimate, which may be too high or too low. The top is no stationary point: DFT relaxed it with its reacting coordinates held where PET-MAD's path was highest, and with springs on any other bond within the adsorbate that was about to part. ", "top_above_the_reactants_eV": {"clean": {"rev-vdW-DF2": 0.66, "r²SCAN+rVV10": 0.79, "optB88-vdW": 0.67, "RPBE": 0.68}}, "in_rev-vdW-DF2": {"apart": {"RuF5*": "Ru to 2 B; F to 1 B (×4)", "B*": "B to 4 B and 2 Ru"}, "at_the_top": {"bonds_to_the_slab_Å": {"Ru1–B(l)": [1.96, 2.17, 2.25], "F2–B(l)": [1.41], "F3–B(l)": [1.4], "F4–B(l)": [1.37], "F6–B(l)": [1.43], "B7–B(l)": [1.67, 1.99], "B7–Ru(s)": [1.99, 2.08, 2.17]}, "own_bonds_Å": {"Ru1–F2": 2.25, "Ru1–F3": 2.3, "Ru1–F5": 1.9, "Ru1–F6": 2.28}, "bader_charge_e": -2.89, "bader_charges_e": {"Ru1": 0.85, "F2": -0.81, "F3": -0.79, "F4": -0.81, "F5": -0.58, "F6": -0.78, "B7": 0.04}, "work_function_eV": {"the_layer_alone": 5.31, "with_it": 6.05}, "moment_of_the_cell_μB": 0.88, "wavenumbers_cm-1": "80 84 141 161 166 174 199 213 219 243 269 288 292 350 520 566 580 588 640 690 756"}}, "notes": ["The equation's B* is a further atom on the whole layer, which is often bound more weakly than the layer's own, and its coverage isn't the layer's. Handing the same piece to the layer's own atoms is another step, the plain splitting.", "Where a top lies below the reactants or the products, the barrier is only the rise to the higher of those."], "doubts": ["Some of these results are doubtful; see the notes after them."], "notes_on_the_results": {"doubts": ["RuF5* moves an atom of the slab or the layer by 1.47 Å, so it doesn't simply lie on the face as that was cut.", "In rev-vdW-DF2 3 of 5 starts of RuF5* didn't stay as they were. The lowest of those became RuF* + 4 F*, 3.31 eV below the given state, which may be short-lived.", "On PET-MAD 16 of 112 starts of RuF5* broke up, so it may split as it lands. Its state is only the lowest that stayed whole.", "B* moves an atom of the slab or the layer by 1.0 Å, so it doesn't simply lie on the face as that was cut.", "The top moves an atom of the slab or the layer by 1.33 Å, so it doesn't simply lie on the face as that was cut."]}, "run_times": ["a search for a fragment's layers with the learned potential PET-MAD (88 atoms): 1,464 s on 16 vCPUs (AMD EPYC).", "anneals by molecular dynamics, and relaxations with a learned potential, and not DFT (88 atoms): 87 s on one shared H100.", "relaxations with a learned potential, and not DFT (88 atoms): 2 s on one shared H100.", "rev-vdW-DF2 relaxation of a slab in our DFT code, 5 runs (88 atoms): 61 to 320 s each on 16 vCPUs (AMD EPYC, Intel Xeon).", "rev-vdW-DF2 single point on a slab in our DFT code, with a search for lower electronic states, 4 runs (88 to 95 atoms): 57 to 1,176 s each on 16 vCPUs (AMD EPYC, Intel Xeon).", "a search for a fragment's poses with the learned potential PET-MAD (94 atoms): 2,445 s on 16 vCPUs (Intel Xeon).", "a search for a step's saddles with the learned potential PET-MAD (95 atoms): 4,619 s on 16 vCPUs (AMD EPYC).", "rev-vdW-DF2 search for a saddle and its ends in our DFT code, with the learned potential PET-MAD choosing the steps (95 atoms): 4,121 s on 16 vCPUs (AMD EPYC).", "r²SCAN+rVV10 single point on a slab in our DFT code, with a search for lower electronic states, 2 runs (88 to 95 atoms): 493 to 1,401 s each on 16 vCPUs (Intel Xeon).", "optB88-vdW single point on a slab in our DFT code, with a search for lower electronic states, 2 runs (88 to 95 atoms): 52 to 268 s each on 16 vCPUs (AMD EPYC, Intel Xeon).", "RPBE single point on a slab in our DFT code, with a search for lower electronic states, 2 runs (88 to 95 atoms): 123 to 463 s each on 16 vCPUs (Intel Xeon).", "rev-vdW-DF2 force constants of an adsorbate by finite differences in our DFT code, 2 runs (95 atoms): 475 to 1,091 s each on 16 vCPUs (AMD EPYC, Intel Xeon)."]}